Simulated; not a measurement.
{"material": "amorphous Nb₅₉Ta₄₁ oxide", "family": "optical oxide films and glasses", "design": {"base": "Ta", "second": "Nb", "second_percent": 59, "third": null, "third_percent": 0, "fourth": null, "fourth_percent": 0}, "nominal_atomic_percent": {"Nb": 16.86, "O": 71.43, "Ta": 11.71}, "method": "One cell of this glass, which learned potentials quenched from the melt and DFT then relaxed. One cell's values scatter about the glass's. Springs kept the hot anions from pairing. So fast a quench leaves more disorder than a real glass has, and the composition may really crystallise or unmix. VASP then calculated the cells in r²SCAN+rVV10 at one k-point, without spin. A cell counts as relaxed if no force is over 0.15 eV/Å. A learned potential proposes how the ions follow a strain or a field, and directions in which it slides are pinned. That can leave one cell's modulus a fifth too high. The moduli are Voigt's averages, an upper bound. Neighbours are counted within 1.32 times the cation's usual distance to its three nearest anions, and their means are over the cations. The mean bond length averages each kind of bond's median. The formation energy is from the elements' crystals and molecules, whose runs had their own cutoff and k-meshes, with no correction. The electrons' responses are plain r²SCAN's. The spectrum is of independent electrons on a finer mesh, with the empty bands raised by HSE06's shift. Tauc's line is fitted where α is 30,000 to 200,000 per cm, and no gap is given where it ends well below the cells' lowest transitions. The index is at 633 nm, from ε∞ in a finite field, with that spectrum's dispersion.", "check_against_measurements": {"summary": "Against measurements on dense films and bulk glasses of oxides and oxynitrides, this method's mean error, and its root-mean-square error in a change, were: density 1% low and 5% (45 cases); Young's modulus 18% low and 21% (29 cases); index 1% high and 3% (34 cases); dielectric constant κ 3% low and 37% (76 cases); Tauc gap 13% low and 23% (31 cases, and 1 with no value). Over amorphous materials of all sorts, they were 1% high and 2% for 50 bond lengths, and 1% high and 13% for 53 coordination numbers. No formation energy or thermal conductivity was compared.", "properties": {"density": {"bar": "met", "least_change_taken_as_resolved": "12%"}, "Young's modulus": {"bar": "missed, with an error in a change of 21% (23% among films), against a bar of 11% and 64% for predicting no change", "least_change_taken_as_resolved": "26%"}, "refractive index": {"bar": "missed, with an error in a change of 4.1% among films, against a bar of 3.5% and 19% for predicting no change", "least_change_taken_as_resolved": "7%"}, "dielectric constant κ": {"bar": "missed, with an error in a change of 37% (45% among films), against a bar of 15% and 90% for predicting no change", "least_change_taken_as_resolved": "57%"}, "Tauc gap": {"bar": "missed, with an error in a change of 23%, against a bar of 9% and 39% for predicting no change", "least_change_taken_as_resolved": "26%"}, "mean bond length": {"bar": "missed, with an error in a change of 2.7% among films, against a bar of 2% and 22% for predicting no change", "least_change_taken_as_resolved": "4%"}, "mean coordination number": {"bar": "missed, with an error in a change of 13% (15% among films), against a bar of 10% and 69% for predicting no change", "least_change_taken_as_resolved": "17%"}}}, "atoms_in_the_cell": {"Nb": 16, "O": 70, "Ta": 12}, "density_g_per_cm3": 5.739, "youngs_modulus_gpa": 69.536, "mean_coordination": 5.536, "mean_bond_length_angstrom": 1.956, "formation_energy_ev_per_atom": -2.915, "static_dielectric_constant": 22.091, "refractive_index": 2.138, "tauc_gap_ev": 4.289, "bulk_modulus_gpa": 45.037, "shear_modulus_gpa": 27.979, "electronic_dielectric_constant": 4.357, "hse06_gap_between_levels_at_gamma_ev": 4.395, "failures": [], "structure_from_the_learned_potential": {"cubic_cell_side_angstrom": 11.168, "positions_angstrom": {"Nb": [[3.016, 10.85, 3.69], [8.713, 1.718, 10.78], [4.008, 10.433, 9.378], [9.272, 6.976, 6.771], [6.428, 9.484, 3.28], [0.979, 9.046, 6.014], [6.217, 8.885, 6.674], [3.877, 1.806, 6.987], [1.141, 1.25, 10.59], [10.868, 0.502, 4.331], [4.517, 5.035, 1.492], [1.527, 3.525, 2.216], [7.564, 0.665, 6.409], [8.324, 3.608, 8.159], [4.74, 2.344, 3.807], [1.633, 6.356, 7.945]], "O": [[9.665, 5.378, 5.458], [5.272, 6.478, 9.847], [2.829, 5.28, 8.888], [9.249, 3.717, 10.464], [2.424, 10.062, 5.364], [1.776, 2.053, 1.004], [4.45, 9.026, 3.887], [7.674, 2.221, 9.248], [5.373, 3.739, 2.525], [9.481, 8.288, 8.253], [1.384, 7.669, 9.441], [8.62, 11.135, 10.014], [10.981, 3.997, 1.37], [7.79, 2.83, 6.643], [10.919, 7.509, 5.806], [1.472, 0.713, 3.509], [10.092, 1.209, 2.771], [10.27, 3.4, 7.875], [7.774, 10.162, 7.476], [8.76, 3.379, 3.609], [10.912, 6.215, 8.331], [5.584, 9.282, 1.535], [1.409, 2.611, 9.396], [2.354, 9.436, 2.575], [3.023, 2.879, 3.221], [11.016, 6.557, 0.286], [0.035, 0.627, 8.852], [0.143, 1.415, 5.897], [2.366, 11.042, 10.37], [0.054, 9.898, 7.289], [8.127, 7.91, 5.838], [2.139, 2.641, 6.959], [5.855, 1.122, 6.931], [9.22, 0.829, 7.48], [4.528, 2.943, 8.411], [4.733, 3.61, 5.318], [2.204, 7.852, 6.932], [8.847, 0.701, 4.861], [8.94, 6.373, 10.245], [5.422, 7.46, 5.773], [10.49, 1.359, 0.081], [3.21, 0.387, 7.871], [3.668, 7.17, 1.435], [1.279, 5.38, 6.328], [11.014, 9.862, 4.519], [6.588, 10.225, 5.241], [8.317, 5.596, 7.776], [6.718, 4.596, 9.212], [4.095, 8.784, 10.328], [7.801, 1.949, 1.215], [4.461, 0.563, 2.86], [3.809, 1.148, 5.152], [6.896, 7.715, 8.034], [4.45, 4.25, 10.999], [4.163, 6.085, 3.845], [6.604, 1.806, 4.134], [8.349, 5.282, 1.753], [7.047, 8.051, 10.669], [10.523, 9.436, 10.104], [7.63, 10.848, 2.685], [7.318, 8.017, 3.295], [1.654, 7.157, 4.051], [6.962, 5.392, 4.657], [0.791, 4.134, 3.922], [10.246, 6.128, 3.223], [5.891, 6.226, 1.2], [4.902, 9.563, 7.727], [4.945, 5.394, 7.226], [2.5, 4.923, 1.603], [5.27, 0.198, 10.041]], "Ta": [[9.579, 10.361, 8.555], [4.667, 4.695, 9.038], [10.744, 7.587, 9.851], [7.192, 6.543, 9.393], [0.42, 2.109, 7.671], [0.359, 5.805, 4.656], [5.355, 7.938, 0.271], [5.233, 5.544, 5.345], [9.742, 5.116, 0.513], [3.206, 7.791, 3.124], [8.613, 5.173, 3.684], [8.169, 1.456, 3.074]]}}, "structure_relaxed_by_dft": {"cubic_cell_side_angstrom": 11.14, "positions_angstrom": {"Nb": [[3.012, 10.939, 3.697], [8.753, 1.852, 10.821], [3.958, 10.361, 9.399], [9.3, 7.011, 6.788], [6.477, 9.338, 3.317], [0.968, 9.047, 5.918], [6.227, 8.897, 6.775], [3.825, 1.746, 6.995], [1.138, 1.165, 10.566], [10.906, 0.591, 4.296], [4.589, 4.279, 1.424], [1.623, 3.55, 2.048], [7.504, 0.681, 6.316], [8.28, 3.622, 7.99], [4.935, 2.333, 3.858], [1.644, 6.334, 7.872]], "O": [[9.57, 5.466, 5.248], [5.222, 6.271, 9.986], [2.765, 5.18, 8.882], [9.206, 3.755, 10.868], [2.396, 10.148, 5.394], [1.853, 1.965, 0.994], [4.418, 9.109, 3.881], [7.786, 2.323, 9.219], [5.9, 3.304, 2.454], [9.383, 8.278, 8.323], [1.45, 7.627, 9.353], [8.627, 0.053, 9.963], [0.041, 4.115, 1.236], [7.717, 2.876, 6.482], [10.825, 7.522, 5.682], [1.54, 1.001, 3.53], [10.068, 1.302, 2.739], [10.24, 3.446, 7.9], [7.736, 10.154, 7.49], [8.546, 3.399, 3.509], [10.903, 6.274, 8.241], [5.648, 9.049, 1.598], [1.448, 2.555, 9.394], [2.22, 9.579, 2.684], [3.476, 3.196, 2.85], [10.985, 6.803, 0.396], [0.015, 0.639, 8.791], [0.153, 1.437, 5.918], [2.286, 10.859, 10.374], [0.014, 9.818, 7.213], [8.061, 7.958, 5.991], [2.15, 2.691, 6.929], [5.827, 1.078, 6.935], [9.149, 0.877, 7.398], [4.578, 2.918, 8.278], [4.748, 3.66, 5.242], [2.193, 7.795, 6.794], [8.922, 0.7, 4.826], [9.048, 6.278, 10.208], [5.468, 7.508, 5.786], [10.501, 1.313, 0.123], [3.11, 0.37, 7.907], [3.404, 7.467, 1.434], [1.174, 5.394, 6.21], [11.024, 9.921, 4.409], [6.592, 10.155, 5.257], [8.327, 5.618, 7.701], [6.694, 4.587, 9.057], [4.241, 8.694, 10.289], [7.749, 1.75, 1.211], [4.465, 0.637, 2.84], [3.817, 1.211, 5.124], [6.748, 7.724, 8.25], [4.646, 3.747, 10.821], [3.907, 6.243, 4.039], [6.665, 1.605, 4.381], [8.102, 5.44, 1.703], [7.015, 7.621, 11.008], [10.585, 9.473, 10.038], [7.61, 10.755, 2.757], [7.42, 7.874, 3.392], [1.443, 7.272, 3.96], [6.8, 5.409, 4.618], [1.012, 4.227, 3.774], [10.189, 5.869, 2.894], [5.359, 5.925, 1.47], [4.836, 9.591, 7.723], [4.785, 5.454, 7.229], [2.652, 4.832, 1.228], [5.141, 0.264, 10.043]], "Ta": [[9.505, 10.408, 8.53], [4.617, 4.639, 9.004], [10.76, 7.634, 9.82], [7.206, 6.47, 9.486], [0.441, 2.156, 7.673], [0.305, 5.811, 4.532], [5.168, 7.668, 0.413], [5.092, 5.638, 5.368], [9.765, 5.337, 0.761], [3.11, 7.882, 3.162], [8.398, 5.213, 3.594], [8.168, 1.426, 3.087]]}}, "run_times": ["melt and quench on the learned potential PET-MAD-S 1.6 (with VASP's single points, to correct its pressure), 6 runs (98 atoms): 3,402 to 9,031 s each on 4 vCPUs (AMD EPYC, Intel Xeon).", "r²SCAN+rVV10 relaxation in VASP, 6 runs (98 atoms): 606 to 1,140 s each on 16 vCPUs (AMD EPYC, Intel Xeon).", "r²SCAN response to a field in VASP, 4 runs (98 atoms): 2,530 to 7,591 s each on 16 vCPUs (AMD EPYC).", "r²SCAN+rVV10 force constants in VASP, 4 runs (98 atoms): 574 to 782 s each on 16 vCPUs (AMD EPYC, Intel Xeon).", "r²SCAN+rVV10 elastic constants in VASP, 6 runs (98 atoms): 989 to 1,496 s each on 16 vCPUs (AMD EPYC).", "HSE06 levels in VASP, 4 runs (98 atoms): 254 to 337 s each on 16 vCPUs (AMD EPYC).", "r²SCAN optical spectrum in VASP, 4 runs (98 atoms): 640 to 1,044 s each on 16 vCPUs (AMD EPYC).", "r²SCAN response to a field in VASP (again, by damped steps, as the Born charges had missed their sum rule) (98 atoms): 3,090 s on 16 vCPUs (Intel Xeon)."]}